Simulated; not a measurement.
{"formula": "MnFe6Co5", "space_group": "Cmmm", "property": "magnetocrystalline anisotropy and orbital moments", "method": {"name": "r²SCAN with spin–orbit coupling, in the projected form, by second variation, summed by tetrahedra, without the spins' canting", "program": "dft", "known_error": "On 20 ferromagnetic metals in our tests, given their measured structures and orders, it had the measured easy direction for 16 and the anisotropy constant within a factor of two for 10, but another order can reverse its sign. r²SCAN has no unique form for spins that can tilt. On 60 random magnets with small cells, in the DFT code but with smearing, older PAW data and coarser k-meshes, the spin–orbit part in its multicollinear form, which we trust less, differed from the projected form's by a median of 21%, and had the other sign for 6."}, "notes": ["The anisotropy field is 2K/M, the magnetic hardness is √(K/μ₀M²), and the bound on the energy product is for a coercivity as large as that field.", "The anisotropy is for 0 K, and includes the dipolar energy. We haven't tested the orbital moments against measurements.", "An element's sites are numbered as they come in the structure.", "The remaining notes are on the crystal's structure and ground state.", "r²SCAN puts the magnetic metals Cr, Fe and Co too low in energy beside many of their compounds, so one that has been made can seem unstable, most of all where that element is among its competing phases.", "r²SCAN can give a metal moments that are too large, or that the real one lacks, and can choose the wrong order."], "structure": {"cell": {"a": 4.027, "b": 12.09, "c": 5.694}, "sites": [["Mn", "2a", 0, 0, 0], ["Fe", "4l", 0, 0.5, 0.2558], ["Fe", "8n", 0, 0.169, 0.2528], ["Co", "2d", 0, 0, 0.5], ["Co", "4i", 0, 0.3345, 0], ["Co", "4j", 0, 0.3331, 0.5]], "relaxed_in": "r²SCAN", "starting_structure": "a calculated one from the Alexandria database"}, "values": {"anisotropy_constant_MJ_per_m3": 0.05, "anisotropy_energy_meV_per_magnetic_atom": 0.0036, "easy_axis": "c", "hard_axis": "b", "direction_is_clear_of_the_k_point_error": true, "anisotropy_field_T": 0.051, "magnetic_hardness_parameter": 0.1, "bound_on_the_energy_product_kJ_per_m3": 98, "spin_magnetisation_T": 2.46, "orbital_moments_μB": {"spins along c": {"Mn": 0.016, "Fe1": 0.05, "Fe2": 0.052, "Co1": 0.068, "Co2": 0.07, "Co3": 0.064}, "spins along a": {"Mn": 0.016, "Fe1": 0.051, "Fe2": 0.052, "Co1": 0.071, "Co2": 0.069, "Co3": 0.064}}}, "ground_state": {"method": "r²SCAN", "program": "dft", "energy_above_hull_meV_per_atom": 62, "magnetic_order": "ferromagnetic"}, "notes_on_the_results": {"notes": ["Spin–orbit coupling is added to the collinear state by second variation. In r²SCAN the spin moments within atomic spheres are Mn 3.07, Fe1 2.95, Fe2 3.01, Co1 1.96, Co2 1.96, Co3 1.92 μB. The magnetic atoms are taken to be those of Mn, Fe1, Fe2, Co1, Co2 and Co3.", "The easiest direction is c. Spins along a cost 0.0036 meV per magnetic atom more, and along b, the hardest, 0.0112. The barrier between the first two is K = 0.050 MJ/m³, to within about 0.012 from the k-points and how they are summed.", "In meV per magnetic atom, the energy along a less that along c is made of +0.0019 from spin–orbit coupling in second variation with smearing, +0.0017 from removing the smearing and +0.0000 from the dipolar fields between the atoms (without a sample's shape). Half the change in each element's spin–orbit energy is Mn +0.0019, Fe −0.0006, Co +0.0009. That splits what two elements cause together equally between them, and would add up to the first part if second order were exact. The shares leave out what removing the smearing adds, so they are at best a rough guide to which element causes the anisotropy.", "Orbital moments are means over a site's atoms, projected on orthogonalised (Löwdin) atomic orbitals, in second variation, and positive where parallel to the atom's spin.", "The dipolar part is summed over the spin density of the run without spin–orbit coupling. It leaves out each atom's field on itself, taking an atom to be all the points that lie nearest to it.", "In its projected form, r²SCAN sees the spin density only along the direction that is being tested, so a tilt of the spins away from that direction has no exchange field. Symmetry lets the spins cant when they lie along some of these directions. The projected form leaves out the energy of that canting, which can exceed the whole anisotropy, and reverse its sign.", "The finest k-mesh has 2,592 points. The directions' energies are summed on it by tetrahedra, which have no smearing but converge more slowly with the k-mesh. The density, the spin and orbital moments and the elements' shares have a Gaussian smearing of 0.1 eV. The PAW data and the cutoff, of 561 eV, are the defaults of the DFT code."]}, "run_times": {"this_property": ["r²SCAN single point (12 atoms, 324 k-points, spin-polarised): 44 s on 8 vCPUs (Intel Xeon).", "NumPy and SciPy, dipolar sum over the spin density: 7 s on 8 vCPUs (Intel Xeon).", "r²SCAN single point with force-theorem magnetic anisotropy, continued from the converged state (12 atoms, 324 k-points, 2,592-point k-mesh for the non-self-consistent bands, spin-polarised): 9.1 min on 8 vCPUs (Intel Xeon).", "Together these used 79 vCPU-minutes."]}}